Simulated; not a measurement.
{"formula": "Na2PdSeS", "space_group": "Cmc2_1", "property": "spin–orbit splittings at the band edges", "method": {"name": "r²SCAN with spin–orbit coupling", "program": "dft", "known_error": "In our tests on 11 semiconductors with no atom heavier than tellurium, r²SCAN's split-off energies were typically 5% under the measured ones (in Carrier and Wei, arXiv:cond-mat/0403409), while its gaps are usually too narrow, and its spin splittings have had only one test against measurement (Sakano et al., arXiv:1205.3005)."}, "notes": ["The bands, and so the gap, were made self-consistent with spin–orbit coupling, with no atom moved.", "Coordinates of k are in the reciprocal axes of the conventional cell."], "caution": "Some of these results are doubtful; see the notes after them.", "values": {"r²SCAN_gap_without_the_coupling_eV": 1.04, "r²SCAN_gap_with_the_coupling_eV": 1.0, "valence_top_at": "near k = (0, 0.96, 0)", "conduction_bottom_at": "near k = (0.25, 0, 0)", "valence_spin_splitting_meV": 6, "valence_spin_splitting_coefficient_α_eV_Å": 0.12, "conduction_spin_splitting_meV": 33}, "structure": {"cell": {"a": 3.615, "b": 10.464, "c": 11.253}, "sites": [["Na", "4a", 0, 0.0723, 0], ["Na", "4a", 0, 0.3242, 0.2073], ["Pd", "4a", 0, 0.3625, 0.8863], ["Se", "4a", 0, 0.0486, 0.2619], ["S", "4a", 0, 0.2178, 0.5025]], "relaxed_in": "r²SCAN", "starting_structure": "a calculated one, made by putting other elements into a structure from the Materials Project or the Crystallography Open Database and relaxing it with the learned potential PET-OMat"}, "ground_state": {"method": "r²SCAN", "program": "dft", "energy_above_hull_meV_per_atom": 5, "magnetic_order": "none"}, "notes_on_the_results": {"notes": ["r²SCAN's gap with the coupling, 1.00 eV, is well under HSE06's with spin–orbit coupling, 1.75, which can make the spin splittings many times too large.", "Without the coupling, neither edge is a threefold level that lies clear of the other bands, so no split-off energy is given.", "Spins at the valence edge: the band's two branches lie 5.8 meV apart. The edge lies 0.025 Å⁻¹ from the zone-boundary point k = (0, 1, 0), where time reversal makes them meet, and 1.5 meV higher than the band there. Near that point they part by 2αk, with a linear coefficient α of 0.12 eV Å along [0 1 0] and next to nothing across it. The spins keep mostly to one axis, along [1 0 0]. Their component along it makes up 100% of their squared length, with each direction of k weighted by its splitting squared. Rashba's pattern makes up 50% of the spins' squared length, with the same weights.", "Spins at the conduction edge: the band's two branches lie 33 meV apart, with their spins along [0 1 0]. The edge is a valley away from the k-points at which time reversal makes them meet, so it has no linear coefficient.", "The remaining notes are on the crystal's structure and ground state.", "At its size, the gap in r²SCAN is typically 20 to 40% too narrow, by our tests, and can be under half the real one."]}, "run_times": {"this_property": ["r²SCAN+SOC single point with band energies (10 atoms, 48 k-points, with a search for the band edges over many further k-points): 44 s on 16 vCPUs (Intel Xeon)."]}}